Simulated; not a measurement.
{"formula": "Ag5Zn2Sn", "space_group": "I4/mmm", "property": "Bader charges", "method": {"name": "r²SCAN, with Bader's analysis of the density", "program": "our DFT code", "known_error": "In our tests on over 100 crystals, our DFT code's and VASP's mean charges of an element differed by 0.01 e in the median, and by about 0.3 e at most, in perchlorates, where our DFT code's match a calculation with all the electrons."}, "notes": ["Sites are numbered by element in the order of the structure's list, and are given only where an element's atoms differ by 0.05 e or more.", "A Bader charge is not an oxidation state: in a salt it's usually smaller, and in an alloy it also counts how the atoms share the space.", "Our own script averages the atoms' charges, and gives any maximum of the density on a bond between two like atoms of a non-metal or metalloid to those atoms.", "Electrons between the atoms, as in an electride, count as an atom's unless the density has a maximum there.", "The values leave out spin–orbit coupling.", "The remaining notes are on the crystal's structure and ground state.", "r²SCAN puts grey tin, the reference for Sn, about 0.1 eV per atom too far below white tin, the metal (against the real difference in Mehl et al., arXiv:2010.07168). So a metal's formation energy can be about 0.1 eV too high for each Sn atom, as our fit to measured intermetallics also finds, with a wide scatter. That changes its energy above the hull only where elemental Sn is a competing phase."], "caution": "The crystal's structure or ground state is in some doubt; see the notes after the results.", "values": {"mean_charges_e": {"Ag": -0.17, "Zn": 0.26, "Sn": 0.31}, "charges_of_unlike_sites_e": {"Ag1": -0.03, "Ag2": -0.2}, "mean_basin_volumes_Å3": {"Ag": 18.1, "Zn": 14.7, "Sn": 19.2}}, "structure": {"cell": {"a": 6.682, "c": 6.232}, "sites": [["Ag", "2a", 0, 0, 0], ["Ag", "8f", 0.25, 0.25, 0.25], ["Zn", "4c", 0, 0.5, 0], ["Sn", "2b", 0, 0, 0.5]], "relaxed_in": "r²SCAN", "starting_structure": "a calculated one from the Alexandria database"}, "ground_state": {"method": "r²SCAN", "program": "our DFT code", "energy_above_hull_meV_per_atom": 95, "magnetic_order": "none"}, "notes_on_the_results": {"notes": ["The remaining notes are on the crystal's structure and ground state.", "Started from a learned potential's guess instead, DFT relaxes the crystal into another form, with space group I4/mmm and 17.32 Å³ per atom, which is 11 meV per atom lower, and which the energy above the hull doesn't count."]}, "run_times": {"this_property": ["Our DFT code, r²SCAN single point with Bader charges (8 atoms, 9×9×9 k-mesh): 27 s on 4 vCPUs (Intel Xeon)."]}}